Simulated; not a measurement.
{"formula": "C13H12FNO4", "space_group": "P-1", "property": "Bader charges", "method": {"name": "r²SCAN+rVV10, with Bader's analysis of the density", "program": "our DFT code", "known_error": "In our tests on over 100 crystals, our DFT code's and VASP's mean charges of an element differed by 0.01 e in the median, and by about 0.3 e at most, in perchlorates, where our DFT code's match a calculation with all the electrons."}, "notes": ["Sites are numbered by element in the order of the structure's list, and are given only where an element's atoms differ by 0.05 e or more.", "A Bader charge is not an oxidation state: in a salt it's usually smaller, and in an alloy it also counts how the atoms share the space.", "Our own script averages the atoms' charges, and gives any maximum of the density on a bond between two like atoms of a non-metal or metalloid to those atoms.", "The remaining notes are on the crystal's structure and ground state.", "In a crystal of molecules, the gap in r²SCAN+rVV10 was typically 35 to 45% narrower than by G₀W₀ in our tests."], "values": {"mean_charges_e": {"C": 0.42, "H": 0.11, "O": -1.19, "N": -1.35, "F": -0.7}, "charges_of_unlike_sites_e": {"C1": 0.92, "C2": 0.37, "C3": 0.01, "C4": -0.03, "C5": 0.0, "C6": 1.57, "C7": -0.01, "C8": 1.57, "C9": 0.47, "C10": -0.01, "C11": 0.6, "C12": 0.03, "C13": 0.02, "H1": 0.14, "H2": 0.04, "H3": 0.03, "H4": 0.08, "H5": 0.04, "H6": 0.12, "H7": 0.05, "H8": 0.04, "H9": 0.51, "H10": 0.05, "H11": 0.11, "H12": 0.07, "O1": -1.14, "O2": -1.14, "O3": -1.23, "O4": -1.25}, "mean_basin_volumes_Å3": {"C": 8.8, "H": 6.0, "O": 15.4, "N": 13.4, "F": 15.7}}, "structure": {"cell": {"a": 6.223, "b": 9.251, "c": 10.634, "alpha": 87.98, "beta": 79.11, "gamma": 72.24}, "sites": [["C", "2i", 0.0273, 0.1377, 0.1766], ["C", "2i", 0.0267, 0.6133, 0.3209], ["C", "2i", 0.0821, 0.3154, 0.5605], ["C", "2i", 0.0714, 0.9866, 0.7691], ["C", "2i", 0.0935, 0.3693, 0.7797], ["C", "2i", 0.2608, 0.6566, 0.7035], ["C", "2i", 0.2848, 0.0858, 0.1402], ["C", "2i", 0.2771, 0.7176, 0.9289], ["C", "2i", 0.3104, 0.2306, 0.546], ["C", "2i", 0.3235, 0.2837, 0.7603], ["C", "2i", 0.3847, 0.4433, 0.2077], ["C", "2i", 0.3882, 0.6454, 0.805], ["C", "2i", 0.4363, 0.2136, 0.6423], ["H", "2i", -0.0097, 0.3269, 0.482], ["H", "2i", 0.0113, 0.4207, 0.8732], ["H", "2i", 0.0082, 0.0268, 0.6813], ["H", "2i", 0.0176, 0.0809, 0.8381], ["H", "2i", 0.2584, 0.9455, 0.7459], ["H", "2i", 0.3054, 0.4476, 0.125], ["H", "2i", 0.3384, -0.0159, 0.0792], ["H", "2i", 0.3445, 0.1744, 0.0888], ["H", "2i", 0.335, 0.5216, 0.3876], ["H", "2i", 0.359, 0.0591, 0.2262], ["H", "2i", 0.417, 0.2727, 0.8381], ["H", "2i", 0.3838, 0.8521, 0.3753], ["O", "2i", 0.0348, 0.7401, 0.7305], ["O", "2i", 0.0562, 0.8069, 0.939], ["O", "2i", 0.3371, 0.5925, 0.5991], ["O", "2i", 0.3621, 0.7009, 0.0249], ["N", "2i", 0.2579, 0.5245, 0.3101], ["F", "2i", 0.4147, 0.1612, 0.4311]], "relaxed_in": "r²SCAN+rVV10", "starting_structure": "a measured one from the Crystallography Open Database"}, "ground_state": {"method": "r²SCAN+rVV10", "program": "our DFT code", "energy_above_hull_meV_per_atom": 234, "magnetic_order": "none"}, "notes_on_the_results": {"notes": ["The basins leave out 3% of the cell, where the density is under 0.001 electrons per bohr³."]}, "run_times": {"this_property": ["Our DFT code, r²SCAN+rVV10 single point with Bader charges (62 atoms, 72 k-points): 50 s on 16 vCPUs (Intel Xeon)."]}}